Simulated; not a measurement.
{"formula": "PbOsBr6", "space_group": "C2/c", "property": "relaxed structure and formation energy", "method": {"name": "r²SCAN+rVV10", "program": "dft"}, "notes": ["The values with spin–orbit coupling rest on a further run, with no atom moved and the spins started along c. All the others leave it out. In our tests on four compounds of Pb, formation energies lay 0.12 eV per atom below measured enthalpies on average without the coupling, and 0.03 below with it.", "The hull is built from a list of measured and predicted phases of these elements, in the same method. Most of those were relaxed by a learned potential and then loosely by DFT, which in a few left the potential's cell as it was.", "In our tests the cohesive energies of 22 transition metals missed by 0.4 eV per atom on average, and a compound carries its elements' errors in proportion.", "Without spin–orbit coupling, which lowers free atoms of Tl, Pb, Bi and Po, the cohesive energy is too high.", "A label such as Br1 counts that element's sites, in the structure's order.", "The formation energy is relative to fcc Pb, hcp Os and solid Br₂.", "Our list of phases has no other structure of this formula, so none was compared.", "Its gap is called direct or indirect in the zone of the magnetic cell, which is twice as large as the crystal's primitive cell and folds its bands.", "Without a U, the gap in r²SCAN+rVV10 of a compound with moments on an open d shell can be several times too narrow.", "The magnetic orders were compared without spin–orbit coupling, which is strong on Os, and can change which is lowest.", "r²SCAN+rVV10 can choose the wrong magnetic order, or give one to a crystal that really has none."], "caution": "Some of these results are doubtful; see the notes after them.", "structure": {"cell": {"a": 9.954, "b": 8.431, "c": 11.024, "beta": 84.52}, "sites": [["Pb", "4e", 0, 0.0122, 0.25], ["Os", "4c", 0.25, 0.25, 0], ["Br", "8f", 0.0264, 0.332, 0.0894], ["Br", "8f", 0.1767, 0.2814, 0.7903], ["Br", "8f", 0.1786, 0.0337, 0.5033]], "relaxed_in": "r²SCAN+rVV10", "before_relaxation": {"source": "a calculated one from the Alexandria database", "space_group": "C2/c", "cell": {"a": 11.414, "b": 8.391, "c": 10.704, "beta": 90.56}, "sites": [["Pb", "4e", 0, 0.0111, 0.25], ["Os", "4c", 0.25, 0.25, 0], ["Br", "8f", 0.0677, 0.3333, 0.1059], ["Br", "8f", 0.1539, 0.2907, 0.7924], ["Br", "8f", 0.1721, 0.0307, 0.5004]]}}, "values": {"formation_energy_eV_per_atom": -0.526, "energy_above_hull_meV_per_atom": 6, "cohesive_energy_eV_per_atom": 3.1, "band_gap_eV": 0.53, "gap_is_direct": true, "least_direct_gap_eV": 0.53, "density_g_per_cm3": 6.32, "volume_Å3_per_atom": 28.78, "magnetic_order": "antiferromagnetic", "kind_of_order_is_decided_in_this_method": true, "net_moment_μB_per_formula_unit": 0.0, "formation_energy_with_spin_orbit_eV_per_atom": -0.496, "band_gap_with_spin_orbit_eV": 0.51, "dimensions_of_bonding": 3, "is_polar": false, "nearest_neighbours_Å": {"Os–Br": 2.45, "Pb–Br": 3.09}, "neighbours": {"Pb": "10 Br at 3.09 to 3.65 Å", "Os": "6 Br (2 at 2.45, 2 at 2.49 and 2 at 2.50 Å) [OsBr₆ octahedron]", "Br1": "1 Os at 2.45 Å and 1 Pb at 3.22 Å (Os–Br–Pb 90°)", "Br2": "1 Os at 2.50 Å and 2 Pb at 3.09 and 3.65 Å", "Br3": "1 Os at 2.49 Å and 2 Pb at 3.13 and 3.45 Å"}, "lowest_mixture_of_other_formulas": [{"formula": "OsBr4", "space_group": "Cmmm", "share_of_atoms": 0.625, "formation_energy_eV_per_atom": -0.218, "structure_is_by_analogy": true}, {"formula": "PbBr2", "space_group": "Pnma", "share_of_atoms": 0.375, "formation_energy_eV_per_atom": -1.055, "structure_is_from": "the Materials Project"}], "energy_above_that_mixture_meV_per_atom": 6}, "notes_on_the_results": {"notes": ["DFT reaches this structure both by itself and after a learned potential has taken the relaxation's first steps. No distortion of lower symmetry was looked for, except any that an order of spins or orbitals brings, so the crystal may be unstable against one.", "The crystal's relaxation moved far from the starting structure.", "Through its 10 Br, Pb shares faces with 2 Os, edges with 2 Pb and 2 Os, and corners with 4 Pb. Through its 6 Br, Os shares faces with 2 Pb, and edges with 2 Pb.", "Spin–orbit coupling changes the gap by at most a third, and on average narrows the direct gaps by under a third of the least one, so the bands are taken not to be inverted by it. Its band edges weren't searched for again with spin–orbit coupling, so its gap with that may be too wide."], "on_the_method": {"known_error": "On compounds with a large volume per atom in our tests, it missed measured formation enthalpies by 0.06 eV per atom and volumes by 1.7% on average. Its competing phases and elements may have used any of our builds. Put on one zero, their energies agreed within 0.13 meV per atom in nine of ten, but about one magnetic run in fifty ended in another state."}}, "run_times": {"relaxation_and_ground_state": ["The learned potential PET-MAD, first guess at the structure, which DFT may not use (16 atoms): 20 s on 4 vCPUs (Intel Xeon).", "r²SCAN+rVV10 single point, 20 runs (spin-polarised): from 4 s (16 atoms, 30 k-points, light settings) to 54 s (16 atoms, 128 k-points) on 16 vCPUs, summing to 5.7 min.", "r²SCAN+rVV10 single point (16 atoms, 30 k-points, light settings): 17 s on 4 vCPUs (Intel Xeon).", "r²SCAN+rVV10 relaxation, 6 runs (spin-polarised): from 8 s (16 atoms, 24 k-points, 2 steps) to 72 s (32 atoms, 24 k-points, 8 steps) on 16 vCPUs, summing to 3.1 min.", "r²SCAN+rVV10 single point with band energies, 3 runs (32 atoms, spin-polarised): from 44 s (18 k-points, bands at 12 k-points) to 74 s (48 k-points, bands at 46 k-points) on 16 vCPUs (Intel Xeon), summing to 2.7 min.", "r²SCAN+rVV10+SOC single point with band energies (32 atoms, 18 k-points, bands at 12 k-points): 2.9 min on 16 vCPUs (AMD EPYC).", "Together these used 3.9 vCPU-hours."]}}